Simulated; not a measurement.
{"formula": "LiCaGdSe3", "space_group": "C2/m", "property": "electric field gradients and quadrupole couplings", "method": {"name": "r²SCAN", "program": "dft", "known_error": "In our tests on 74 crystals, none a known magnet or with a U, 83 quadrupole couplings lay typically 10% from the measured ones, but small ones can be far off, and in four salts with nearly degenerate d orbitals Fe's Mössbauer splittings were mostly 1.6 to 3 times too large."}, "notes": ["The gradients are for atoms at rest. Vzz is the tensor's principal value of largest size. A coupling is the size of eQVzz/h, for the isotope's tabulated quadrupole moment Q (Stone, IAEA, INDC(NDS)-0833, 2021). A site's number counts its element's sites in the structure's order.", "Spin–orbit coupling is left out, which can move the gradients at and beside Gd. In our tests it moved some heavy elements' by next to nothing, and Bi's in Bi₂Se₃ by over half.", "The gradient at Gd is less sure than the known error says: in our tests on three metals, Gd's was 0.4 to 1.6 times the measured one.", "The gradients are those of the magnetic state, whose order, uneven filling of the orbitals or slight distortion can give a site a gradient or an asymmetry that the structure's symmetry forbids. Where it makes a site's atoms differ, the largest is given. An NQR line leaves out the hyperfine field of that order, which would split it.", "The remaining notes are on the crystal's structure and ground state.", "The gap in r²SCAN is typically 20 to 30% too narrow, by our tests.", "r²SCAN can choose the wrong magnetic order, or give one to a crystal that really has none."], "caution": "Some of these results are doubtful; see the notes after them.", "values": {"sites": {"Li": {"Vzz_1e21_V_per_m2": -0.12, "asymmetry": 0.5, "Vzz_axis": "along c (towards a neighbouring Se)", "isotope": "7Li", "quadrupole_coupling_size_MHz": 0.116, "highest_NQR_line_MHz": 0.061}, "Ca": {"Vzz_1e21_V_per_m2": 1.15, "asymmetry": 0.93, "isotope": "43Ca", "quadrupole_coupling_size_MHz": 1.13, "highest_NQR_line_MHz": 0.22}, "Gd": {"Vzz_1e21_V_per_m2": 0.59, "asymmetry": 0.41, "isotope": "155Gd", "quadrupole_coupling_size_MHz": 18.1, "highest_NQR_line_MHz": 9.28}, "Se1": {"Vzz_1e21_V_per_m2": 2.42, "asymmetry": 0.65}, "Se2": {"Vzz_1e21_V_per_m2": 1.82, "asymmetry": 0.1}, "Se3": {"Vzz_1e21_V_per_m2": -2.02, "asymmetry": 0.36}, "Se4": {"Vzz_1e21_V_per_m2": 0.95, "asymmetry": 0.3}}}, "structure": {"cell": {"a": 17.705, "b": 4.05, "c": 8.465, "beta": 104.19}, "sites": [["Li", "4i", 0.0013, 0, 0.7002], ["Ca", "4i", 0.37, 0, 0.9356], ["Gd", "4i", 0.3338, 0, 0.4061], ["Se", "2a", 0, 0, 0], ["Se", "2d", 0, 0.5, 0.5], ["Se", "4i", 0.1662, 0, 0.3488], ["Se", "4i", 0.177, 0, 0.8335]], "relaxed_in": "r²SCAN", "starting_structure": "a calculated one from the Open Quantum Materials Database"}, "ground_state": {"method": "r²SCAN", "program": "dft", "energy_above_hull_meV_per_atom": 49, "magnetic_order": "antiferromagnetic"}, "notes_on_the_results": {"notes": ["Where the asymmetry is near 1, Vzz's sign and axis say little."]}, "run_times": {"this_property": ["r²SCAN single point with electric field gradients (12 atoms, 135 k-points, spin-polarised): 50 s on 16 vCPUs (Intel Xeon)."]}}